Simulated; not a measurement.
{"formula": "Ti2Ir5Si", "space_group": "Pbam", "property": "Bader charges", "method": {"name": "r²SCAN, with Bader's analysis of the density", "program": "our DFT code", "known_error": "In our tests on over 100 crystals, our DFT code's and VASP's mean charges of an element differed by 0.01 e in the median, and by about 0.3 e at most, in perchlorates, where our DFT code's match a calculation with all the electrons."}, "notes": ["Sites are numbered by element in the order of the structure's list, and are given only where an element's atoms differ by 0.05 e or more.", "A Bader charge is not an oxidation state: in a salt it's usually smaller, and in an alloy it also counts how the atoms share the space.", "Our own script averages the atoms' charges, and gives any maximum of the density on a bond between two like atoms of a non-metal or metalloid to those atoms.", "Electrons between the atoms, as in an electride, count as an atom's unless the density has a maximum there.", "The values leave out spin–orbit coupling."], "values": {"mean_charges_e": {"Ti": 1.63, "Ir": -0.87, "Si": 1.07}, "charges_of_unlike_sites_e": {"Ir1": -0.8, "Ir2": -1.02, "Ir3": -0.75}, "mean_basin_volumes_Å3": {"Ti": 8.2, "Ir": 17.3, "Si": 9.2}}, "structure": {"cell": {"a": 5.402, "b": 10.617, "c": 3.911}, "sites": [["Ti", "4g", 0.1817, 0.14, 0], ["Ir", "2b", 0, 0, 0.5], ["Ir", "4g", 0.185, 0.3939, 0], ["Ir", "4h", 0.0638, 0.746, 0.5], ["Si", "2d", 0, 0.5, 0.5]], "relaxed_in": "r²SCAN", "starting_structure": "a calculated one from the Alexandria database"}, "ground_state": {"method": "r²SCAN", "program": "our DFT code", "energy_above_hull_meV_per_atom": 0, "magnetic_order": "none"}, "run_times": {"this_property": ["Our DFT code, r²SCAN single point with Bader charges (16 atoms, 420 k-points): 22 s on 16 vCPUs (AMD EPYC)."]}}